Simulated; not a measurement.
{"formula": "Cs2PuI5Cl", "space_group": "Cm", "property": "Bader charges", "method": {"name": "r²SCAN+U (U = 1 eV on Pu), with Bader's analysis of the density", "program": "our DFT code", "known_error": "In our tests on over 100 crystals, our DFT code's and VASP's mean charges of an element differed by 0.01 e in the median, and by about 0.3 e at most, in perchlorates, where our DFT code's match a calculation with all the electrons."}, "notes": ["A Bader charge is not an oxidation state: in a salt it's usually smaller, and in an alloy it also counts how the atoms share the space.", "Our own script averages the atoms' charges, and gives any maximum of the density on a bond between two like atoms of a non-metal or metalloid to those atoms.", "The values leave out spin–orbit coupling.", "The remaining notes are on the crystal's structure and ground state.", "An order of f orbitals can distort a crystal far more here than it really does.", "r²SCAN+U can choose the wrong magnetic order, or give one to a crystal that really has none."], "caution": "The crystal's structure or ground state is in some doubt; see the notes after the results.", "values": {"mean_charges_e": {"Cs": 0.86, "Pu": 1.93, "I": -0.6, "Cl": -0.68}, "mean_basin_volumes_Å3": {"Cs": 42.8, "Pu": 20.4, "I": 54.0, "Cl": 38.5}}, "structure": {"cell": {"a": 14.25, "b": 8.398, "c": 8.724, "beta": 126.68}, "sites": [["Cs", "2a", 0, 0, 0], ["Cs", "2a", 0.498, 0, 0.4538], ["Pu", "2a", 0.2433, 0, 0.706], ["I", "2a", 0.503, 0, 0.0097], ["I", "4b", 0.2269, 0.2464, 0.9405], ["I", "4b", 0.2717, 0.251, 0.49], ["Cl", "2a", 0.0215, 0, 0.4358]], "relaxed_in": "r²SCAN+U (U = 1 eV on Pu)", "starting_structure": "a calculated one from the Alexandria database"}, "ground_state": {"method": "r²SCAN+U", "program": "our DFT code", "energy_above_hull_meV_per_atom": 27, "magnetic_order": "antiferromagnetic"}, "notes_on_the_results": {"notes": ["The remaining notes are on the crystal's structure and ground state.", "The crystal's relaxation began in space group I4mm with 9 atoms in the primitive cell, and didn't keep that symmetry.", "The ground state's moments on plutonium are the spins alone, without the orbital moments that spin–orbit coupling brings. The real moments on plutonium, and their order, may be quite different, or they may vanish."]}, "run_times": {"this_property": ["Our DFT code, r²SCAN+U single point with Bader charges (18 atoms, 64 k-points, spin-polarised): 1.9 min on 16 vCPUs (AMD EPYC)."]}}